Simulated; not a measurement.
{"formula": "Ga2SbP", "space_group": "P-4m2", "property": "Seebeck coefficient against doping and temperature", "of": {"carriers": "electrons"}, "method": {"name": "Boltzmann equation at a constant relaxation time, on HSE06's bands with spin–orbit coupling, as our own script fitted them to its levels and r²SCAN's", "program": "The DFT code and BoltzTraP2 26.3.1", "known_error": "In our tests on 16 doped crystals with gaps under 1 eV in r²SCAN, it missed 66 measured coefficients by 20 μV/K in the median, and nine in ten by under 70."}, "notes": ["BoltzTraP2 interpolated the bands from 216 k-points that symmetry leaves distinct, and misses further points near the edges by about 1 meV.", "Each mass is that of one parabolic band with as many electrons and the same conductivity or Seebeck coefficient. Those are of the electrons alone, and count the undoped crystal's own among them.", "The values without an axis are for grains of all orientations side by side.", "While one sign of carrier conducts, the coefficient depends on how the relaxation time changes with energy, and not on its length. The second set of values has scattering in proportion to the density of states, which in doped crystals missed measurements by more, nearly always falling short, and sometimes had the wrong sign.", "Doping only moves the Fermi level in the static crystal's bands, which is crude at 10²¹ per cm³. Phonon drag and polarons are left out, and whether the crystal can be so doped or so heated isn't calculated.", "The remaining notes are on the crystal's structure and ground state.", "With spin–orbit coupling a gap in r²SCAN+rVV10 is usually too narrow, so it needn't be nearer the real one than the gap without."], "caution": "Some of these results are doubtful; see the notes after them.", "values": {"net_doping_per_cm3": [1e+18, 1e+19, 1e+20, 1e+21], "seebeck_coefficient_microvolt_per_K": {"300 K": [-257, -139, -55, null], "600 K": [-414, -239, -110, null], "900 K": [-461, -316, -163, null]}, "seebeck_coefficient_with_scattering_by_density_of_states_microvolt_per_K": {"300 K": [-155, -26, -17, null], "600 K": [-274, -107, -36, null], "900 K": [-338, -177, -58, null]}, "seebeck_coefficient_by_axis_microvolt_per_K": {"a": {"300 K": [-258, -140, -58, null], "600 K": [-417, -242, -113, null], "900 K": [-464, -321, -168, null]}, "c": {"300 K": [-254, -136, -50, null], "600 K": [-406, -231, -99, null], "900 K": [-453, -303, -149, null]}}, "conductivity_over_relaxation_time_1e18_per_ohm_m_s": {"300 K": [0.21, 1.7, 13, null], "600 K": [0.16, 1.5, 12, null], "900 K": [0.15, 1.3, 11, null]}, "conductivity_over_relaxation_time_by_axis_1e18_per_ohm_m_s": {"a": {"300 K": [0.22, 1.8, 13, null], "600 K": [0.17, 1.6, 13, null], "900 K": [0.16, 1.4, 12, null]}, "c": {"300 K": [0.2, 1.6, 11, null], "600 K": [0.15, 1.3, 9.8, null], "900 K": [0.13, 1.1, 8.9, null]}}, "undoped_seebeck_coefficient_microvolt_per_K": {"600 K": -219, "900 K": -153}, "undoped_seebeck_coefficient_with_scattering_by_density_of_states_microvolt_per_K": {"600 K": -346, "900 K": -234}, "undoped_seebeck_coefficient_by_axis_microvolt_per_K": {"a": {"600 K": -186, "900 K": -142}, "c": {"600 K": -306, "900 K": -183}}, "undoped_conductivity_over_relaxation_time_1e18_per_ohm_m_s": {"600 K": 0.0025, "900 K": 0.053}, "undoped_conductivity_over_relaxation_time_by_axis_1e18_per_ohm_m_s": {"a": {"600 K": 0.0028, "900 K": 0.057}, "c": {"600 K": 0.0021, "900 K": 0.043}}, "undoped_carriers_of_each_sign_per_cm3": {"600 K": 1e+16, "900 K": 2.5e+17}, "fermi_level_above_the_conduction_band_bottom_eV": {"300 K": [0.01, 0.1, 0.26, null], "600 K": [-0.09, 0.05, 0.24, null], "900 K": [-0.21, -0.02, 0.2, null]}, "conductivity_mass_in_electron_masses": {"300 K": [0.13, 0.16, 0.23, null], "600 K": [0.17, 0.19, 0.24, null], "900 K": [0.21, 0.22, 0.26, null]}, "seebeck_mass_in_electron_masses": {"300 K": [0.16, 0.25, 0.4, null], "600 K": [0.27, 0.31, 0.43, null], "900 K": [0.37, 0.39, 0.49, null]}, "highest_power_factor_over_relaxation_time_1e10_W_per_m_K2_s": {"300 K": 5.0, "600 K": 23, "900 K": 55}, "doping_at_that_power_factor_per_cm3": {"300 K": 5e+20, "600 K": 6e+20, "900 K": 7e+20}, "seebeck_coefficient_at_that_power_factor_microvolt_per_K": {"300 K": -33, "600 K": -69, "900 K": -102}, "with_a_coefficient_of_at_least_100_microvolt_per_K": {"highest_power_factor_over_relaxation_time_1e10_W_per_m_K2_s": {"300 K": 4.1, "600 K": 14}, "doping_at_that_power_factor_per_cm3": {"300 K": 3e+19, "600 K": 1e+20}, "seebeck_coefficient_at_that_power_factor_microvolt_per_K": {"300 K": -100, "600 K": -100}}, "gap_of_these_bands_eV": 0.68}, "structure": {"cell": {"a": 4.075, "c": 5.787}, "sites": [["Ga", "2g", 0, 0.5, 0.2761], ["Sb", "1a", 0, 0, 0], ["P", "1c", 0.5, 0.5, 0.5]], "relaxed_in": "r²SCAN+rVV10", "starting_structure": "a calculated one from the Open Quantum Materials Database"}, "ground_state": {"method": "r²SCAN+rVV10", "program": "dft", "energy_above_hull_meV_per_atom": 77, "magnetic_order": "none"}, "notes_on_the_results": {"notes": ["The bands are r²SCAN's, corrected by a fit to HSE06's own levels at 64 k-points. Near the edges the fit misses a point that is left out of it by about 2 meV, on average.", "The bands have a gap of 0.68 eV, against a gap of 0.36 eV in r²SCAN with spin–orbit coupling.", "Within 0.3 eV of their bottom, the conduction bands have minima at Γ (one valley) and at R (2 valleys, 0.09 eV higher). Valleys with a barrier of under 15 meV between them count as one.", "The undoped crystal's own electrons and holes change the coefficient by 10 μV/K or more up to 10¹⁸ per cm³ at 900 K, and the second set's often at heavier doping and lower temperature too. Those values hang on the gap, and on giving electrons and holes the same relaxation time.", "The undoped values hang on the gap, and the coefficient above all on the assumption that electrons and holes have the same relaxation time. At 600 K they hold only for a perfect crystal, since a real one's defects can outnumber so few carriers. At 300 K the gap is too wide for the sums to give them.", "A null Seebeck coefficient at one doping is where the Fermi level would lie over 0.5 eV beyond the gap, which wasn't calculated.", "The highest power factor is sought among the dopings of 10¹⁷ to 10²¹ per cm³ that give the coefficient the carriers' own sign, and leave the Fermi level within 0.5 eV of the gap. At 300, 600 and 900 K it is still rising at one of those limits. At 300 and 600 K its coefficient is under 100 μV/K in size, so the carriers' own conduction of heat would leave a poor thermoelectric.", "The remaining notes are on the crystal's structure and ground state.", "In r²SCAN+rVV10, a gap as narrow as this crystal's is often half the real one, or less."]}, "run_times": {"this_property": ["r²SCAN single point, 2 runs (4 atoms): 6 s (96 k-points) and 8 s (392 k-points) on 4 vCPUs (AMD EPYC).", "r²SCAN single point with band energies, 2 runs (4 atoms, 256 k-points): 7 s (bands at 13 k-points) and 14 s (bands at 144 k-points) on 4 vCPUs (AMD EPYC).", "r²SCAN+SOC single point with band energies, 3 runs (4 atoms, 245 k-points): from 12 s (bands at 16 k-points) to 17 s (bands at 50 k-points) on 4 vCPUs (AMD EPYC), summing to 43 s.", "r²SCAN+SOC single point with band energies, 2 runs (4 atoms, 245 k-points): 7 s (bands at 81 k-points) and 11 s (bands at 86 k-points) on 16 vCPUs.", "Gaussian-process model of a hybrid's correction to the bands, 3 runs: 1 to 2 s each on 4 vCPUs, summing to 5 s.", "HSE06+SOC single point with band energies, 2 runs (4 atoms, 72 k-points, light settings): 28 s (bands at 28 k-points) and 43 s (bands at 20 k-points) on 16 vCPUs (AMD EPYC).", "BoltzTraP2, band interpolation and Boltzmann transport (4 atoms, 12 bands, 216 irreducible k-points): 16 s on 4 vCPUs (Intel Xeon).", "BoltzTraP2, band interpolation and search for valleys (4 atoms, 12 bands, 216 irreducible k-points): 15 s on 4 vCPUs (AMD EPYC).", "Together these used 31 vCPU-minutes."]}}